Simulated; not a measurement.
{"material": "amorphous SiO₂/largely crystalline HfO₂ with an oxide layer of 50% Nd and 50% Sc", "family": "dipole layers between amorphous silica and largely crystalline hafnia", "design": {"dopant": "Sc", "codopant": "Nd", "share": 50}, "added_cations_1e14_per_cm2": {"Nd": 3.63, "Sc": 3.63}, "method": "Learned potentials made this structure. NEP89 quenched the two films, and PET-MAD relaxed them, and then, with every mass set to 25 u, melted the middle of the stack at 5000 K, held it at 3200 K for 4.5 ps, cooled it to 1400 K in 9 ps and then to 100 K, and relaxed it. r²SCAN in our DFT code at 500 eV (PAW, Γ point, dipole correction) then relaxed it for up to 12 steps, towards 0.12 eV/Å. Atoms tagged 0 stayed where the potentials put them, and those tagged 2 moved as one body. The undoped stacks' and crystalline oxides' values were calculated beforehand in our DFT code, with the same PAW files. A threshold shift is the vacuum step of a blank, which is the same stack with a layer of HfO₂, less this stack's. The learned potential is poor for open 4f shells, so it melted La in place of Nd, and only the DFT relaxation tells the two apart. There Nd is trivalent, with its 4f electrons held in the core, so their levels are left out of the gap.", "check_against_measurements": "This method missed its check: for six elements, differences between mean shifts were 0.32 V off, where 0.25 was allowed and predicting no change gives 0.44. That supports a large change's direction, and not its size. The other quantities are unchecked. No measured shift was compared for Nd. Measured with Sc alone, in other stacks: −0.05 V for a whole film of its oxide, with fixed charge taken out (Adachi et al., ECS Transactions 11(4), 157, 2007).", "limits": "There is no silicon channel, gate metal or fixed charge, and the layer was put at the interface by hand. The potentials have no explicit long-range electrostatics. PET-MAD's energies favour large dipoles more than r²SCAN's do, so it probably exaggerates differences between layers. The slab's free faces can set its gap. The melt's height is fixed by an assumed volume for each oxide, which the added thickness mostly repeats.", "note": "This is one small glass. Its step scatters from glass to glass by 0.6 to 1.2 V, depending on the layer, so only the mean of many is a prediction. A state's shares are as our DFT code divides it among the atoms, and another division would give other shares.", "caution": "Some of these results are doubtful; see the notes after them.", "zero_of_the_shifts": "The blank only adds HfO₂ to HfO₂, which should shift nothing, yet its vacuum step lies 0.26 ± 0.05 V from that of the stack with no layer, for an unknown cause. So the zero of these shifts is unsure by about that much, and those from the blank were mostly more negative than the measured ones.", "threshold_shift_of_all_cells_V": {"mean": -0.433, "standard_error": 0.063, "cells": 128, "mean_from_the_stack_with_no_layer": -0.168}, "r2SCAN": {"vacuum_step_hafnia_less_silica_eV": -1.294, "slab_gap_eV": 4.011, "highest_filled_state_shares": {"O": 0.95, "Si": 0.01, "Hf": 0.03, "Sc": 0.0, "Nd": 0.02}, "lowest_empty_state_shares": {"O": 0.41, "Si": 0.0, "Hf": 0.54, "Sc": 0.04, "Nd": 0.01}, "threshold_shift_V": -0.564, "largest_force_left_eV_per_angstrom": 0.614, "dopants": {"Nd": {"effective_coordination_number": 4.8, "oxygen_bond_angstrom": 2.343, "share_of_its_oxygens_on_Si": 0.57, "share_of_its_oxygens_on_Hf": 0.48}, "Sc": {"effective_coordination_number": 5.28, "oxygen_bond_angstrom": 2.072, "share_of_its_oxygens_on_Si": 0.29, "share_of_its_oxygens_on_Hf": 0.71}}, "Si_O_Si_bridges": 40, "oxygens_on_one_Si": 16, "O_O_bonds": 0}, "structure_from_the_learned_potentials": {"cell_angstrom": [10.5, 10.5, 29.0], "elements": "O O Si O Si O O O O O Si Si O O O O O O O Si O O Si O O O O O Si O O O O Si O Si O Si O O Si O O O Si O O O Si O Si Si Si Si Si O O O O O O O O O Si Si Si Si O Si O Si Hf O O O Hf Hf O O O O O O Hf Hf O O O O O O O O O O O O O O O Hf Hf O O Hf Hf O O Hf Hf O O O Hf O O Hf Hf Hf O Hf O O O O O Hf O O Hf Hf O Hf O O O O Hf Hf O O Hf Hf O Sc O O O O Nd O O Nd Nd O O O O Nd Sc O Sc Sc", "tags": "00010011011110000011101100110101000001010110010010111111110011111000000011221221212122212111122122222211211112222122112211212112221121111212111211111111111111111111", "positions_angstrom": [[3.497, 2.172, 6.206], [4.709, 10.22, 8.533], [0.591, 2.062, 8.568], [7.317, 2.48, 9.169], [2.102, 1.363, 6.216], [1.678, 7.81, 5.108], [0.351, 2.935, 10.11], [2.951, 1.144, 10.149], [9.574, 1.588, 8.224], [8.788, 0.606, 10.467], [7.002, 3.976, 9.629], [10.04, 4.36, 10.592], [5.877, 4.163, 10.747], [1.025, 2.388, 5.55], [9.637, 4.157, 6.299], [4.038, 8.484, 5.76], [7.383, 0.137, 8.175], [5.687, 0.768, 6.366], [5.359, 7.678, 10.372], [4.502, 4.709, 11.476], [10.378, 5.958, 10.049], [10.448, 8.305, 8.841], [4.411, 1.032, 9.515], [8.455, 4.378, 10.252], [1.365, 6.654, 7.488], [8.922, 6.267, 7.919], [8.14, 7.643, 10.009], [2.426, 7.822, 9.773], [2.509, 8.99, 5.866], [9.392, 4.774, 15.317], [2.26, 10.498, 5.341], [5.512, 0.944, 10.722], [4.19, 7.248, 8.137], [8.236, 1.189, 9.043], [9.948, 6.637, 5.573], [6.011, 10.142, 7.507], [7.526, 5.428, 5.879], [3.967, 7.128, 9.717], [5.747, 3.474, 6.281], [5.164, 0.206, 13.305], [4.978, 2.168, 6.82], [7.194, 6.791, 12.199], [10.295, 4.634, 12.174], [4.911, 2.234, 8.463], [9.001, 5.64, 6.427], [6.823, 9.335, 11.605], [5.216, 6.1, 6.241], [1.629, 1.094, 7.764], [8.988, 0.737, 12.114], [0.963, 3.523, 7.928], [6.411, 5.966, 13.404], [9.418, 7.05, 9.212], [6.12, 0.236, 12.041], [3.273, 3.443, 16.819], [6.853, 7.844, 11.034], [3.735, 5.682, 10.377], [4.95, 5.614, 12.753], [3.412, 4.636, 18.002], [6.573, 4.87, 8.334], [2.074, 9.091, 7.419], [8.586, 2.244, 15.009], [7.431, 1.091, 12.623], [9.839, 2.057, 12.498], [4.46, 2.326, 16.642], [9.855, 6.31, 15.731], [6.244, 4.941, 6.726], [4.938, 7.596, 6.768], [1.471, 7.997, 8.414], [6.199, 8.6, 7.041], [1.042, 6.544, 5.889], [1.518, 5.007, 5.606], [0.704, 3.779, 6.325], [9.793, 3.73, 19.779], [2.788, 10.342, 18.246], [6.283, 6.46, 22.077], [9.783, 3.937, 21.887], [6.319, 3.738, 19.797], [8.033, 5.345, 22.369], [8.028, 9.224, 23.823], [2.147, 8.396, 14.937], [6.283, 3.936, 21.885], [8.028, 5.095, 20.281], [2.782, 6.459, 22.078], [6.326, 10.437, 18.311], [4.532, 5.346, 22.369], [1.031, 0.097, 22.355], [8.036, 6.785, 23.889], [2.078, 6.111, 13.43], [9.782, 1.216, 22.069], [0.991, 2.466, 19.892], [1.086, 7.91, 19.471], [0.871, 6.21, 16.289], [4.53, 5.05, 20.239], [4.53, 9.225, 23.827], [4.532, 6.784, 23.892], [1.068, 4.968, 20.186], [6.28, 9.188, 21.873], [4.531, 3.971, 23.838], [9.783, 6.462, 22.067], [4.53, 1.529, 23.884], [9.783, 9.191, 21.871], [6.283, 7.934, 23.459], [2.618, 3.742, 19.755], [4.559, 10.297, 20.178], [2.782, 9.186, 21.873], [8.747, 3.292, 16.688], [9.88, 8.89, 19.821], [9.295, 4.733, 18.09], [2.924, 4.26, 15.507], [1.031, 5.345, 22.368], [9.783, 7.933, 23.454], [1.033, 3.971, 23.84], [1.032, 1.528, 23.886], [8.171, 7.823, 19.74], [2.782, 7.934, 23.46], [2.781, 1.212, 22.067], [9.797, 2.207, 17.979], [2.559, 6.337, 15.328], [9.782, 2.678, 23.467], [6.282, 2.678, 23.465], [7.334, 9.738, 15.57], [4.707, 6.256, 18.373], [8.031, 3.971, 23.841], [4.603, 10.124, 16.235], [2.78, 3.935, 21.884], [0.927, 0.247, 16.389], [6.333, 5.038, 18.234], [4.53, 0.096, 22.353], [1.027, 6.784, 23.889], [6.282, 1.212, 22.071], [0.922, 0.952, 18.343], [4.56, 0.888, 18.226], [8.032, 1.529, 23.887], [2.714, 8.994, 19.817], [1.024, 10.363, 20.208], [8.015, 2.564, 19.937], [4.352, 7.791, 19.649], [1.031, 9.224, 23.826], [2.648, 10.169, 15.507], [8.032, 0.099, 22.354], [4.077, 6.991, 16.609], [6.298, 7.661, 17.997], [6.328, 8.981, 19.726], [2.782, 2.678, 23.463], [7.971, 10.272, 20.289], [5.901, 8.339, 16.048], [3.527, 3.546, 11.902], [2.438, 0.808, 14.003], [9.696, 10.156, 18.287], [6.215, 6.94, 14.681], [2.018, 1.98, 12.151], [4.661, 2.502, 19.462], [9.63, 9.944, 12.858], [6.228, 1.236, 15.077], [0.553, 7.038, 12.427], [8.898, 7.117, 16.769], [7.213, 4.571, 13.62], [7.145, 2.37, 17.362], [9.849, 7.246, 14.375], [9.553, 9.519, 15.213], [8.947, 3.647, 13.552], [2.246, 2.545, 17.768], [7.998, 6.305, 18.436], [8.095, 0.996, 18.663]]}, "structure_after_r2SCAN": {"cell_angstrom": [10.5, 10.5, 29.0], "elements": "O O Si O Si O O O O O Si Si O O O O O O O Si O O Si O O O O O Si O O O O Si O Si O Si O O Si O O O Si O O O Si O Si Si Si Si Si O O O O O O O O O Si Si Si Si O Si O Si Hf O O O Hf Hf O O O O O O Hf Hf O O O O O O O O O O O O O O O Hf Hf O O Hf Hf O O Hf Hf O O O Hf O O Hf Hf Hf O Hf O O O O O Hf O O Hf Hf O Hf O O O O Hf Hf O O Hf Hf O Sc O O O O Nd O O Nd Nd O O O O Nd Sc O Sc Sc", "tags": "00010011011110000011101100110101000001010110010010111111110011111000000011221221212122212111122122222211211112222122112211212112221121111212111211111111111111111111", "positions_angstrom": [[3.497, 2.172, 6.206], [4.709, 10.22, 8.533], [0.591, 2.062, 8.568], [7.298, 2.462, 9.255], [2.102, 1.363, 6.216], [1.678, 7.81, 5.108], [0.37, 2.923, 10.077], [2.862, 1.222, 10.048], [9.574, 1.588, 8.224], [8.758, 0.536, 10.438], [7.044, 4.0, 9.624], [10.086, 4.382, 10.524], [6.006, 4.317, 10.786], [1.025, 2.388, 5.55], [9.637, 4.157, 6.299], [4.038, 8.484, 5.76], [7.383, 0.137, 8.175], [5.687, 0.768, 6.366], [5.322, 7.663, 10.339], [4.575, 4.676, 11.507], [10.423, 5.998, 10.041], [10.448, 8.305, 8.841], [4.348, 1.043, 9.492], [8.533, 4.402, 10.141], [1.365, 6.654, 7.488], [8.922, 6.267, 7.919], [8.114, 7.675, 9.875], [2.415, 7.77, 9.791], [2.509, 8.99, 5.866], [9.587, 4.546, 15.168], [2.26, 10.498, 5.341], [5.386, 0.872, 10.748], [4.19, 7.248, 8.137], [8.236, 1.189, 9.043], [9.948, 6.637, 5.573], [6.011, 10.142, 7.507], [7.526, 5.428, 5.879], [3.964, 7.07, 9.703], [5.747, 3.474, 6.281], [5.07, -0.188, 13.262], [4.978, 2.168, 6.82], [7.192, 6.633, 11.947], [10.4, 4.52, 12.083], [4.911, 2.234, 8.463], [9.001, 5.64, 6.427], [6.814, 9.251, 11.507], [5.216, 6.1, 6.241], [1.629, 1.094, 7.764], [8.928, 0.602, 12.08], [0.963, 3.523, 7.928], [6.589, 5.867, 13.255], [9.425, 7.06, 9.192], [6.005, 0.058, 11.977], [3.525, 2.929, 16.197], [6.85, 7.786, 10.9], [3.765, 5.642, 10.418], [4.972, 5.567, 12.886], [3.866, 4.046, 17.387], [6.573, 4.87, 8.334], [2.074, 9.091, 7.419], [8.43, 2.229, 14.79], [7.318, 0.92, 12.578], [9.774, 1.937, 12.422], [4.632, 1.743, 16.08], [10.382, 5.984, 15.424], [6.244, 4.941, 6.726], [4.938, 7.596, 6.768], [1.471, 7.997, 8.414], [6.199, 8.6, 7.041], [1.042, 6.544, 5.889], [1.518, 5.007, 5.606], [0.704, 3.779, 6.325], [10.252, 3.051, 19.225], [3.153, 10.037, 17.904], [6.668, 5.819, 21.47], [10.168, 3.296, 21.281], [6.706, 3.08, 19.157], [8.417, 4.704, 21.763], [8.413, 8.583, 23.216], [2.681, 7.918, 13.831], [6.667, 3.295, 21.279], [8.276, 4.502, 19.7], [3.167, 5.818, 21.472], [6.662, 9.62, 17.706], [4.916, 4.705, 21.762], [1.416, -0.544, 21.748], [8.42, 6.144, 23.283], [2.31, 5.418, 12.842], [10.166, 0.576, 21.462], [1.41, 1.816, 19.254], [1.49, 7.354, 18.801], [1.468, 5.785, 15.657], [5.063, 4.493, 19.575], [4.914, 8.584, 23.22], [4.917, 6.143, 23.286], [1.476, 4.333, 19.62], [6.664, 8.547, 21.267], [4.915, 3.33, 23.232], [10.167, 5.822, 21.461], [4.915, 0.888, 23.277], [10.167, 8.55, 21.265], [6.668, 7.294, 22.853], [3.011, 3.125, 19.117], [5.006, 9.671, 19.623], [3.167, 8.545, 21.266], [8.628, 3.096, 16.516], [10.308, 8.332, 19.153], [9.824, 4.26, 17.69], [3.332, 3.762, 14.858], [1.416, 4.704, 21.761], [10.167, 7.292, 22.848], [1.418, 3.33, 23.233], [1.416, 0.888, 23.279], [8.598, 7.25, 19.337], [3.167, 7.293, 22.853], [3.166, 0.571, 21.461], [9.962, 1.693, 17.347], [3.123, 5.784, 14.586], [10.167, 2.038, 22.86], [6.666, 2.037, 22.859], [7.745, 9.572, 15.362], [5.171, 5.654, 17.71], [8.415, 3.33, 23.235], [4.858, 9.66, 15.8], [3.165, 3.294, 21.277], [1.604, -0.428, 15.725], [7.004, 4.303, 17.414], [4.915, -0.545, 21.747], [1.412, 6.143, 23.283], [6.666, 0.571, 21.464], [1.281, 0.423, 17.603], [4.99, 0.315, 17.721], [8.416, 0.888, 23.281], [3.08, 8.457, 19.208], [1.299, 9.772, 19.6], [8.431, 1.966, 19.389], [4.658, 7.212, 18.916], [1.415, 8.583, 23.219], [3.184, 9.746, 14.394], [8.416, -0.542, 21.747], [4.494, 6.494, 16.048], [6.79, 6.957, 17.569], [6.719, 8.303, 19.212], [3.166, 2.037, 22.857], [8.361, 9.693, 19.661], [6.316, 8.177, 15.873], [3.845, 3.328, 11.84], [2.358, 0.446, 13.136], [10.095, 9.604, 17.55], [6.705, 6.863, 14.498], [1.926, 2.243, 11.927], [4.864, 1.932, 18.973], [9.571, 9.815, 12.792], [6.504, 0.917, 14.834], [1.071, 6.996, 12.222], [9.655, 6.861, 16.602], [7.307, 4.447, 13.4], [7.087, 1.703, 17.204], [10.237, 6.958, 14.09], [9.911, 9.071, 14.999], [9.043, 3.596, 13.396], [2.317, 2.215, 17.039], [8.499, 5.783, 18.025], [8.427, 0.356, 18.052]]}, "notes_on_the_results": {"known_limit": "Where our DFT code holds a lanthanide's 4f shell in the core, it uses pslibrary's PAW files with an added f projector. That projector was set by agreement with VASP, so a repeat in VASP isn't wholly independent. "}, "run_times": ["melt and quench of 2 cells with the learned potential PET-MAD, 64 runs (164 atoms): 2,202 to 6,378 s each on 4 vCPUs (AMD EPYC, Intel Xeon).", "r²SCAN relaxation in our DFT code, 128 runs (164 atoms): 132 to 704 s each on 16 vCPUs (AMD EPYC, Intel Xeon).", "HSE06 single point in our DFT code, 4 runs (164 atoms): 435 to 778 s each on 16 vCPUs (AMD EPYC)."]}